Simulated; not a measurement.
{"formula": "Sc4ZrIr5", "space_group": "P4/mmm", "property": "relaxed structure and formation energy", "method": {"name": "r²SCAN", "program": "our DFT code", "known_error": "On alloys and other crystals with few anions or none in our tests, it missed measured formation enthalpies by 0.05 eV per atom and volumes by 1.5% on average. Its competing phases and elements may have used any of our builds. Put on one zero, their energies agreed within 0.13 meV per atom in nine of ten, but about one magnetic run in fifty ended in another state."}, "notes": ["A learned potential took the relaxation's first steps, and DFT finished it. No distortion of lower symmetry was looked for, except any that an order of spins or orbitals brings, so the crystal may be unstable against one.", "The values with spin–orbit coupling rest on a further run, with no atom moved. All the others leave it out. In our tests on six compounds, our DFT code and VASP differed by 0.01 eV per atom on average in the coupling's effect on the formation energy.", "The hull is built from a list of measured and predicted phases of these elements, in the same method. Most of those were relaxed by a learned potential and then loosely by DFT, which in a few left the potential's cell as it was.", "In our tests the cohesive energies of 22 transition metals missed by 0.4 eV per atom on average, and a compound carries its elements' errors in proportion.", "The states at the Fermi level are averaged over about 0.1 eV.", "A label such as Sc1 counts that element's sites, in the structure's order.", "The formation energy is relative to hcp Sc (ferromagnetic in r²SCAN, unlike the real metal; the moments lower that metal by about 40 meV per Sc atom), ω-Zr (lower in r²SCAN than its usual form) and fcc Ir.", "Our list of phases has no other structure of this formula, so none was compared."], "values": {"formation_energy_eV_per_atom": -1.07, "energy_above_hull_meV_per_atom": 22, "cohesive_energy_eV_per_atom": 6.81, "band_gap_eV": 0.0, "states_at_fermi_level_per_eV_per_atom": 0.34, "unenhanced_sommerfeld_coefficient_mJ_per_K2_per_mol_of_atoms": 0.81, "density_g_per_cm3": 12.14, "volume_Å3_per_atom": 16.85, "magnetic_order": "none", "formation_energy_with_spin_orbit_eV_per_atom": -1.051, "band_gap_with_spin_orbit_eV": 0.0, "states_at_fermi_level_with_spin_orbit_per_eV_per_atom": 0.34, "dimensions_of_bonding": 3, "is_polar": false, "nearest_neighbours_Å": {"Sc–Ir": 2.77, "Zr–Ir": 2.83}, "neighbours": {"Sc1": "8 Ir (4 at 2.77 and 4 at 2.83 Å), 5 Sc (4 at 3.16 and 1 at 3.31 Å) and 1 Zr at 3.48 Å", "Sc2": "8 Ir (4 at 2.78 and 4 at 2.79 Å) and 6 Sc (4 at 3.16 and 2 at 3.31 Å)", "Zr": "8 Ir at 2.83 Å, 4 Zr at 3.16 Å and 2 Sc at 3.48 Å", "Ir1": "8 Sc at 2.78 Å and 4 Ir at 3.16 Å", "Ir2": "4 Sc at 2.83 Å, 4 Zr at 2.83 Å and 4 Ir at 3.16 Å", "Ir3": "8 Sc (4 at 2.77 and 4 at 2.79 Å) and 4 Ir at 3.16 Å"}, "lowest_mixture_of_other_formulas": [{"formula": "ScIr", "space_group": "Pm-3m", "share_of_atoms": 0.8, "formation_energy_eV_per_atom": -1.122, "structure_is_from": "the Materials Project"}, {"formula": "ZrIr", "space_group": "Cmcm", "share_of_atoms": 0.2, "formation_energy_eV_per_atom": -0.972, "structure_is_from": "the Materials Project"}], "energy_above_that_mixture_meV_per_atom": 22}, "structure": {"cell": {"a": 3.16, "c": 16.875}, "sites": [["Sc", "2g", 0, 0, 0.206], ["Sc", "2g", 0, 0, 0.4021], ["Zr", "1a", 0, 0, 0], ["Ir", "1d", 0.5, 0.5, 0.5], ["Ir", "2h", 0.5, 0.5, 0.1031], ["Ir", "2h", 0.5, 0.5, 0.3031]], "relaxed_in": "r²SCAN", "before_relaxation": {"source": "a calculated one from the Alexandria database", "space_group": "P4/mmm", "cell": {"a": 3.167, "c": 17.021}, "sites": [["Sc", "2g", 0, 0, 0.2052], ["Sc", "2g", 0, 0, 0.4017], ["Zr", "1a", 0, 0, 0], ["Ir", "1d", 0.5, 0.5, 0.5], ["Ir", "2h", 0.5, 0.5, 0.1045], ["Ir", "2h", 0.5, 0.5, 0.3033]]}}, "notes_on_the_results": {"notes": ["No lower state came from starting with parallel or opposed spins."]}, "run_times": {"relaxation_and_ground_state": ["The learned potential PET-MAD, first guess at the structure, which DFT may not use (10 atoms): 10 s on 4 vCPUs (AMD EPYC).", "Our DFT code, r²SCAN single point, 7 runs (10 atoms): from 14 s (256 k-points, light settings) to 29 s (256 k-points, spin-polarised, light settings) on 4 vCPUs (AMD EPYC), summing to 2.5 min.", "Our DFT code, r²SCAN single point, 4 runs (20 atoms, 128 k-points, spin-polarised, light settings): 11 to 19 s each on 16 vCPUs (AMD EPYC), summing to 55 s.", "Our DFT code, r²SCAN relaxation, 2 runs (10 atoms): 8 s (256 k-points, 7 steps) and 12 s (484 k-points, 4 steps) on 16 vCPUs (AMD EPYC).", "Our DFT code, r²SCAN single point with band energies (10 atoms, 324 k-points, bands at 162 k-points): 9 s on 16 vCPUs (Intel Xeon).", "Our DFT code, r²SCAN single point with density of states (10 atoms, 162 k-points, 1,296-point k-mesh for the density of states): 18 s on 4 vCPUs (AMD EPYC).", "Our DFT code, r²SCAN+SOC single point with density of states (10 atoms, 162 k-points, 1,296-point k-mesh for the density of states): 33 s on 16 vCPUs (AMD EPYC).", "Together these used 43 vCPU-minutes."]}}